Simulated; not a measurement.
{"formula": "SrIr2Zn2B", "space_group": "P4/mmm", "property": "Bader charges", "method": {"name": "r²SCAN, with Bader's analysis of the density", "program": "our DFT code", "known_error": "In our tests on over 100 crystals, our DFT code's and VASP's mean charges of an element differed by 0.01 e in the median, and by about 0.3 e at most, in perchlorates, where our DFT code's match a calculation with all the electrons."}, "notes": ["A Bader charge is not an oxidation state: in a salt it's usually smaller, and in an alloy it also counts how the atoms share the space.", "Our own script averages the atoms' charges, and gives any maximum of the density on a bond between two like atoms of a non-metal or metalloid to those atoms.", "Electrons between the atoms, as in an electride, count as an atom's unless the density has a maximum there.", "The values leave out spin–orbit coupling."], "structure": {"cell": {"a": 4.147, "c": 5.783}, "sites": [["Sr", "1a", 0, 0, 0], ["Ir", "2e", 0, 0.5, 0.5], ["Zn", "2h", 0.5, 0.5, 0.2235], ["B", "1b", 0, 0, 0.5]], "relaxed_in": "r²SCAN", "starting_structure": "a calculated one from the Alexandria database"}, "values": {"mean_charges_e": {"Sr": 1.39, "Ir": -0.71, "Zn": 0.06, "B": -0.08}, "mean_basin_volumes_Å3": {"Sr": 17.8, "Ir": 20.4, "Zn": 16.3, "B": 8.2}}, "ground_state": {"method": "r²SCAN", "program": "our DFT code", "energy_above_hull_meV_per_atom": 10, "magnetic_order": "none"}, "run_times": {"this_property": ["Our DFT code, r²SCAN single point with Bader charges (6 atoms, 864 k-points): 22 s on 4 vCPUs (AMD EPYC)."]}}